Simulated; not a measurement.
{"formula": "ScMgPdIn", "space_group": "F-43m", "property": "orbital make-up of the electronic states", "method": {"name": "r²SCAN, with Löwdin's projections of the states", "program": "our DFT code", "known_error": "In our tests on 61 crystals, our DFT code and VASP agreed within 0.05 eV on a centre and 1 point on a share nine times in ten, but another choice of orbitals often changes a share by 10 to 60% of itself, and typically moves a centre by 0.1 eV, or by 0.3 for an early metal's d and 0.7 for a metal's p."}, "notes": ["Our DFT code projects the states on free atoms' orbitals, made orthogonal by Löwdin's method, and our own script averages over energy, so counts and shares are approximate.", "A shell's centre is the mean energy of the middle 80% of its filled states, over all its element's atoms, and its marks are the means around their 10% and 90% points. Its count includes its share of the bonds, so a formally empty shell has one too.", "Energies are from the Fermi level, and states are counted down to −12 eV, or −17 for Sc 3d, In 5s and In 5p. A shell may have gaps between its marks, so its centre is a mean and needn't be a level. Weight in a distant band can pull a mark far out, and the centre too.", "Densities of states are of both spins, and are converged to about 5%, except beside narrow peaks and in dips. Those at the Fermi level are averaged over about 0.1 eV, so beside a steep edge they take in its tail.", "The rest of the states lies in shells that aren't named, such as most elements' outer s, or in no orbital, as between the atoms. Most metals' empty p shells aren't projected on, so their neighbours' counts and shares take in part of that weight.", "The d shell of Sc is wide enough to take in part of the neighbours' states, so its weight in the filled states and at the Fermi level can be too high.", "These states are calculated without spin–orbit coupling, which would split In 5p."], "structure": {"cell": {"a": 6.739}, "sites": [["Sc", "4a", 0, 0, 0], ["Mg", "4b", 0.5, 0.5, 0.5], ["Pd", "4c", 0.25, 0.25, 0.25], ["In", "4d", 0.75, 0.75, 0.75]], "relaxed_in": "r²SCAN", "starting_structure": "a calculated one from the Alexandria database"}, "values": {"filled_shells": {"Sc 3d": {"electrons_per_atom": 1.9, "centre_eV": -1.81, "lower_mark_eV": -4.7, "upper_mark_eV": -0.2}, "Pd 4d": {"electrons_per_atom": 9.4, "centre_eV": -3.06, "lower_mark_eV": -3.8, "upper_mark_eV": -2.0}, "In 5s": {"electrons_per_atom": 1.4, "centre_eV": -6.0, "lower_mark_eV": -7.6, "upper_mark_eV": -1.8}, "In 5p": {"electrons_per_atom": 3.0, "centre_eV": -2.5, "lower_mark_eV": -4.7, "upper_mark_eV": -0.5}}, "states_at_the_fermi_level_per_eV_per_atom": 0.54, "mean_states_per_eV_per_atom_in_ranges_from_the_fermi_level": {"−1.5 to 0 eV": 0.53, "−0.3 to 0 eV": 0.52, "0 to 0.3 eV": 0.42, "0 to 1.5 eV": 0.4}, "shares_at_the_fermi_level_percent": {"Sc 3d": 48, "In 5p": 23, "Pd 4d": 14, "In 5s": 2, "the rest": 14}, "states_at_the_fermi_level_per_eV_per_atom_of_its_element": {"Sc 3d": 1.03, "Pd 4d": 0.3, "In 5s": 0.033, "In 5p": 0.49}}, "ground_state": {"method": "r²SCAN", "program": "our DFT code", "energy_above_hull_meV_per_atom": 77, "magnetic_order": "none"}, "notes_on_the_results": {"notes": ["Within 1.5 eV of the Fermi level the density of states, per eV and atom and averaged over about 0.1 eV, is highest (0.74) at the upper end of that range. Within 1.5 eV of the Fermi level it is lowest (0.27) at +1.10 eV."]}, "run_times": {"this_property": ["Our DFT code, r²SCAN single point with density of states (4 atoms, 9×9×9 k-mesh, 17×17×17 k-mesh for the density of states): 16 s on 4 vCPUs (AMD EPYC)."]}}